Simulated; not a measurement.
{"formula": "Rb3LiNp2Se6", "space_group": "C2/m", "property": "altermagnetism and spin splitting", "method": {"name": "r²SCAN+rVV10", "program": "dft", "known_error": "Its classing of a given order agreed with a second analysis for all 137 antiferromagnets in our tests, so it is as sure as the calculated order and structure."}, "notes": ["These values belong to the calculated collinear order, which may well not be the real one, and another order would have others.", "In the calculated order, spins are opposed in half of the Np–Np pairs at 4.21 Å and in all at 4.24 Å. The real crystal's pattern can be another.", "The values leave out spin–orbit coupling.", "The remaining notes are on the crystal's structure and ground state.", "A partly filled 5f shell has several states in r²SCAN, and a calculation can end in one that is up to 0.1 eV per atom above the lowest, with another gap and another ranking of the magnetic orders.", "The moments on neptunium are the spins alone, without the orbital moment, which opposes the spin and is usually as large or larger. The real moments on neptunium, and their order, may be quite different, or they may vanish.", "r²SCAN puts the filled 5f levels of neptunium too high and the empty ones too low, so the real gap may be much wider than r²SCAN's.", "With spin–orbit coupling a gap in r²SCAN+rVV10 is usually too narrow, so it needn't be nearer the real one than the gap without.", "r²SCAN+rVV10 can choose the wrong magnetic order, or give one to a crystal that really has none."], "caution": "The crystal's structure or ground state is in some doubt; see the notes after the results.", "values": {"is_altermagnet": false, "largest_spin_moment_within_a_sphere_μB": 3.05}, "structure": {"cell": {"a": 7.307, "b": 12.669, "c": 8.2, "beta": 107.08}, "sites": [["Rb", "2a", 0, 0, 0], ["Rb", "4g", 0, 0.3413, 0], ["Li", "2d", 0, 0.5, 0.5], ["Np", "4h", 0, 0.1673, 0.5], ["Se", "4i", 0.2197, 0, 0.6917], ["Se", "8j", 0.2391, 0.3264, 0.6972]], "relaxed_in": "r²SCAN+rVV10", "starting_structure": "a calculated one from the Alexandria database"}, "ground_state": {"method": "r²SCAN+rVV10", "program": "dft", "energy_above_hull_meV_per_atom": 11, "magnetic_order": "antiferromagnetic"}, "notes_on_the_results": {"notes": ["It isn't an altermagnet, since a translation takes one spin's atoms to the other's, which makes the two spins' bands the same at every k-point. None of the orders that were searched is one.", "The remaining notes are on the crystal's structure and ground state.", "The ground state's band edges weren't searched for again with spin–orbit coupling, so its gap with that may be too wide."]}}